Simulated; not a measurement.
{"series": "F going under Rh(111)", "what_changes": "the coverage", "about": "These values are gathered from the members' own records, and the series may have further members that aren't given here. A pair of members is compared in the methods that have both. The methods disagree on it if two put it in opposite orders, each by more than any stated margin, and it's otherwise too close to tell if one is within that margin. Signs are counted likewise. A percentage is null where the mean size is within the margin. Agreement between methods doesn't show that they're right.", "quantities": [{"quantity": "the deep state's energy over that on the face, in eV", "methods_and_checks": ["Plane-wave PAW DFT in VASP 6.6.1, with its usual datasets at 450 eV. rev-vdW-DF2 made the structures, from the proposals of the learned potential PET-MAD. RPBE, BEEF-vdW and r²SCAN+rVV10 are single points on those, with all lengths scaled to each one's own lattice. The face is an ideal one, in a small cell with no other defect, and energies are electronic unless they say otherwise. The shallow zone is the first 2 to 3 Å under the face, and the deep one the next as many. The values are for one atom going under, while any others stay on the face. Our check against measurements, mostly quoted ones, had only lone atoms in pure metals, with no halogen and only two on a lattice site. It added the interstitials' zero-point energies. For the deepest H's energy against the enthalpy of solution in the bulk, in 14 cases (H), rev-vdW-DF2 was off by a mean 0.11 eV (24% of their mean size), and by 21% in the changes between them, which met our mark. The first figure is 42% in RPBE, 52% in BEEF-vdW and 23% in r²SCAN+rVV10. For the face's state against the deepest, beside the enthalpy of segregation, in 15 cases (C, S, Si and H), rev-vdW-DF2 was off by a mean 0.29 eV (23% of their mean size), and by 56% in the changes between them, which missed our mark. The first figure is 25% in RPBE, 25% in BEEF-vdW and 30% in r²SCAN+rVV10. Those on a lattice site were off by 0.70 eV (50%) and 0.75 eV (79%), against measurements that we had marked beforehand as weak. For the barriers against measured ones, most of which are of diffusion in the bulk and were set beside the inner hop's, in 15 cases (C, H, N and O), rev-vdW-DF2 was off by a mean 0.24 eV (18% of their mean size), and by 34% in the changes between them, which missed our mark. The first figure is 17% in RPBE, 19% in BEEF-vdW and 19% in r²SCAN+rVV10."], "members": [{"member": "1.8 on each nm²", "note": "The deep state isn't the lowest that was found. A structure with one of the film's atoms moved by over 1.5 Å lies 0.27 eV lower, in rev-vdW-DF2 on the structures' mesh, and such structures weren't sought for themselves. The top before the deep state has a minimum on its inner side that lies 0.27 eV under that side's state, so the barrier from there is that much higher.", "rev-vdW-DF2": 5.2, "RPBE": 5.11, "BEEF-vdW": 4.98, "r²SCAN+rVV10": 5.26}, {"member": "5.3 on each nm²", "note": "The deep state has one of the film's atoms 1.5 Å off its site, so its energy includes that rearrangement. The deep state isn't the lowest that was found. A structure with one of the film's atoms moved by over 1.5 Å lies 0.07 eV lower, in rev-vdW-DF2 on the structures' mesh, and such structures weren't sought for themselves. The top before the deep state isn't on PET-MAD's lowest route, which gave none in DFT, so it may be too high. The search hadn't ended after 146 DFT calculations.", "rev-vdW-DF2": 4.69, "RPBE": 4.5, "BEEF-vdW": 4.36, "r²SCAN+rVV10": 4.79}, {"member": "10.6 on each nm²", "note": "The deep state isn't the lowest that was found. A structure with one of the film's atoms moved by over 1.5 Å lies 0.98 eV lower, in rev-vdW-DF2 on the structures' mesh, and such structures weren't sought for themselves.", "rev-vdW-DF2": 4.6, "RPBE": 4.43, "BEEF-vdW": 4.27, "r²SCAN+rVV10": 4.44}], "agreement": {"margin": 0.05, "all methods": {"on_each_member's_sign": {"agree": 3, "disagree": 0}, "on_each_pair's_order": {"agree": 3, "disagree": 0}}, "RPBE against rev-vdW-DF2": {"on_each_member's_sign": {"agree": 3, "disagree": 0}, "on_each_pair's_order": {"agree": 3, "disagree": 0}, "mean_difference": -0.15, "mean_absolute_difference_as_percent_of_the_mean_size": 3.1, "mean_absolute_difference_in_changes_between_members_as_percent_of_their_mean_size": 16.7}, "BEEF-vdW against rev-vdW-DF2": {"on_each_member's_sign": {"agree": 3, "disagree": 0}, "on_each_pair's_order": {"agree": 3, "disagree": 0}, "mean_difference": -0.293, "mean_absolute_difference_as_percent_of_the_mean_size": 6.1, "mean_absolute_difference_in_changes_between_members_as_percent_of_their_mean_size": 18.3}, "r²SCAN+rVV10 against rev-vdW-DF2": {"on_each_member's_sign": {"agree": 3, "disagree": 0}, "on_each_pair's_order": {"agree": 3, "disagree": 0}, "mean_difference": 0.0, "mean_absolute_difference_as_percent_of_the_mean_size": 2.2, "mean_absolute_difference_in_changes_between_members_as_percent_of_their_mean_size": 43.3}}}, {"quantity": "the barrier from the face to the deep state, in eV", "methods_and_checks": ["Plane-wave PAW DFT in VASP 6.6.1, with its usual datasets at 450 eV. rev-vdW-DF2 made the structures, from the proposals of the learned potential PET-MAD. RPBE, BEEF-vdW and r²SCAN+rVV10 are single points on those, with all lengths scaled to each one's own lattice. The face is an ideal one, in a small cell with no other defect, and energies are electronic unless they say otherwise. The shallow zone is the first 2 to 3 Å under the face, and the deep one the next as many. The values are for one atom going under, while any others stay on the face. Our check against measurements, mostly quoted ones, had only lone atoms in pure metals, with no halogen and only two on a lattice site. It added the interstitials' zero-point energies. For the deepest H's energy against the enthalpy of solution in the bulk, in 14 cases (H), rev-vdW-DF2 was off by a mean 0.11 eV (24% of their mean size), and by 21% in the changes between them, which met our mark. The first figure is 42% in RPBE, 52% in BEEF-vdW and 23% in r²SCAN+rVV10. For the face's state against the deepest, beside the enthalpy of segregation, in 15 cases (C, S, Si and H), rev-vdW-DF2 was off by a mean 0.29 eV (23% of their mean size), and by 56% in the changes between them, which missed our mark. The first figure is 25% in RPBE, 25% in BEEF-vdW and 30% in r²SCAN+rVV10. Those on a lattice site were off by 0.70 eV (50%) and 0.75 eV (79%), against measurements that we had marked beforehand as weak. For the barriers against measured ones, most of which are of diffusion in the bulk and were set beside the inner hop's, in 15 cases (C, H, N and O), rev-vdW-DF2 was off by a mean 0.24 eV (18% of their mean size), and by 34% in the changes between them, which missed our mark. The first figure is 17% in RPBE, 19% in BEEF-vdW and 19% in r²SCAN+rVV10."], "members": [{"member": "1.8 on each nm²", "note": "The deep state isn't the lowest that was found. A structure with one of the film's atoms moved by over 1.5 Å lies 0.27 eV lower, in rev-vdW-DF2 on the structures' mesh, and such structures weren't sought for themselves. The top before the deep state has a minimum on its inner side that lies 0.27 eV under that side's state, so the barrier from there is that much higher.", "rev-vdW-DF2": 6.82, "RPBE": 6.54, "BEEF-vdW": 6.39, "r²SCAN+rVV10": 6.99}, {"member": "5.3 on each nm²", "note": "The deep state has one of the film's atoms 1.5 Å off its site, so its energy includes that rearrangement. The deep state isn't the lowest that was found. A structure with one of the film's atoms moved by over 1.5 Å lies 0.07 eV lower, in rev-vdW-DF2 on the structures' mesh, and such structures weren't sought for themselves. The top before the deep state isn't on PET-MAD's lowest route, which gave none in DFT, so it may be too high. The search hadn't ended after 146 DFT calculations.", "rev-vdW-DF2": 5.77, "RPBE": 5.37, "BEEF-vdW": 5.31, "r²SCAN+rVV10": 5.89}], "agreement": {"margin": 0.05, "all methods": {"on_each_member's_sign": {"agree": 2, "disagree": 0}, "on_each_pair's_order": {"agree": 1, "disagree": 0}}, "RPBE against rev-vdW-DF2": {"on_each_member's_sign": {"agree": 2, "disagree": 0}, "on_each_pair's_order": {"agree": 1, "disagree": 0}, "mean_difference": -0.34, "mean_absolute_difference_as_percent_of_the_mean_size": 5.4, "mean_absolute_difference_in_changes_between_members_as_percent_of_their_mean_size": 11.4}, "BEEF-vdW against rev-vdW-DF2": {"on_each_member's_sign": {"agree": 2, "disagree": 0}, "on_each_pair's_order": {"agree": 1, "disagree": 0}, "mean_difference": -0.445, "mean_absolute_difference_as_percent_of_the_mean_size": 7.1, "mean_absolute_difference_in_changes_between_members_as_percent_of_their_mean_size": 2.9}, "r²SCAN+rVV10 against rev-vdW-DF2": {"on_each_member's_sign": {"agree": 2, "disagree": 0}, "on_each_pair's_order": {"agree": 1, "disagree": 0}, "mean_difference": 0.145, "mean_absolute_difference_as_percent_of_the_mean_size": 2.3, "mean_absolute_difference_in_changes_between_members_as_percent_of_their_mean_size": 4.8}}}]}